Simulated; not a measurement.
{"formula": "Sc6C3S", "space_group": "P2_1/m", "property": "electric field gradients and quadrupole couplings", "method": {"name": "r²SCAN", "program": "dft", "known_error": "In our tests on 74 crystals, none a known magnet or with a U, 83 quadrupole couplings lay typically 10% from the measured ones, but small ones can be far off, and in four salts with nearly degenerate d orbitals Fe's Mössbauer splittings were mostly 1.6 to 3 times too large."}, "notes": ["The gradients are for atoms at rest. Vzz is the tensor's principal value of largest size. A coupling is the size of eQVzz/h, for the isotope's tabulated quadrupole moment Q (Stone, IAEA, INDC(NDS)-0833, 2021). A site's number counts its element's sites in the structure's order.", "The gradients are those of the magnetic state, whose order, uneven filling of the orbitals or slight distortion can give a site a gradient or an asymmetry that the structure's symmetry forbids. Where it makes a site's atoms differ, the largest is given. An NQR line leaves out the hyperfine field of that order, which would split it.", "The remaining notes are on the crystal's structure and ground state.", "r²SCAN can give a metal moments that are too large, or that the real one lacks, and can choose the wrong order."], "caution": "Some of these results are doubtful; see the notes after them.", "structure": {"cell": {"a": 9.364, "b": 3.368, "c": 11.471, "beta": 113.8}, "sites": [["Sc", "2e", 0.0667, 0.25, 0.3883], ["Sc", "2e", 0.2529, 0.25, 0.7757], ["Sc", "2e", 0.4148, 0.25, 0.0694], ["Sc", "2e", 0.4358, 0.25, 0.5776], ["Sc", "2e", 0.7616, 0.25, 0.7544], ["Sc", "2e", 0.9155, 0.25, 0.0923], ["C", "2e", 0.0019, 0.25, 0.755], ["C", "2e", 0.3803, 0.25, 0.3701], ["C", "2e", 0.6643, 0.25, 0.0776], ["S", "2e", 0.7956, 0.25, 0.4175]], "relaxed_in": "r²SCAN", "starting_structure": "a calculated one from the Alexandria database"}, "values": {"sites": {"Sc1": {"Vzz_1e21_V_per_m2": 5.15, "asymmetry": 0.17, "Vzz_axis": "along a", "isotope": "45Sc", "quadrupole_coupling_size_MHz": 27.4, "highest_NQR_line_MHz": 5.85}, "Sc2": {"Vzz_1e21_V_per_m2": 2.2, "asymmetry": 0.17, "Vzz_axis": "at 42° to its shortest bond (to C)", "isotope": "45Sc", "quadrupole_coupling_size_MHz": 11.7, "highest_NQR_line_MHz": 2.5}, "Sc3": {"Vzz_1e21_V_per_m2": 2.36, "asymmetry": 0.07, "Vzz_axis": "at 50° to its shortest bond (to C)", "isotope": "45Sc", "quadrupole_coupling_size_MHz": 12.6, "highest_NQR_line_MHz": 2.69}, "Sc4": {"Vzz_1e21_V_per_m2": 0.47, "asymmetry": 0.82, "Vzz_axis": "at 39° to its shortest bond (to C)", "isotope": "45Sc", "quadrupole_coupling_size_MHz": 2.49, "highest_NQR_line_MHz": 0.495}, "Sc5": {"Vzz_1e21_V_per_m2": 3.8, "asymmetry": 0.38, "Vzz_axis": "at 55° to its shortest bond (to C)", "isotope": "45Sc", "quadrupole_coupling_size_MHz": 20.2, "highest_NQR_line_MHz": 4.27}, "Sc6": {"Vzz_1e21_V_per_m2": 0.58, "asymmetry": 0.48, "Vzz_axis": "along b", "isotope": "45Sc", "quadrupole_coupling_size_MHz": 3.07, "highest_NQR_line_MHz": 0.641}, "C1": {"Vzz_1e21_V_per_m2": 0.38, "asymmetry": 0.41}, "C2": {"Vzz_1e21_V_per_m2": 2.03, "asymmetry": 0.43}, "C3": {"Vzz_1e21_V_per_m2": 0.68, "asymmetry": 0.03}, "S": {"Vzz_1e21_V_per_m2": 2.01, "asymmetry": 0.5, "isotope": "33S", "quadrupole_coupling_size_MHz": 3.37, "highest_NQR_line_MHz": 1.76}}}, "ground_state": {"method": "r²SCAN", "program": "dft", "energy_above_hull_meV_per_atom": 71, "magnetic_order": "ferromagnetic", "kind_of_order_is_decided_in_this_method": false}, "notes_on_the_results": {"notes": ["At C1, C2, C3 and S, a coarser mesh of k-points may change the gradient by up to a quarter, or by 0.04 × 10²¹ V/m² where it is small.", "Where the asymmetry is near 1, Vzz's sign and axis say little.", "The remaining notes are on the crystal's structure and ground state.", "The magnetic order is undecided, since a rougher run with opposed spins, which are slight within the atomic spheres, ended near or below parallel spins and wasn't followed up."]}, "run_times": {"this_property": ["r²SCAN single point with electric field gradients, 2 runs (20 atoms, spin-polarised): 54 s (300 k-points) and 2.0 min (540 k-points) on 16 vCPUs (AMD EPYC)."]}}